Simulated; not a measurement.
{"formula": "LiSrAgGeS4", "space_group": "I-4", "property": "orbital make-up of the electronic states", "method": {"name": "r²SCAN, with Löwdin's projections of the states", "program": "our DFT code", "known_error": "In our tests on 61 crystals, our DFT code and VASP agreed within 0.05 eV on a centre and 1 point on a share nine times in ten, but another choice of orbitals often changes a share by 10 to 60% of itself, and typically moves a centre by 0.1 eV, or by 0.3 for an early metal's d and 0.7 for a metal's p."}, "notes": ["Our DFT code projects the states on free atoms' orbitals, made orthogonal by Löwdin's method, and our own script averages over energy, so counts and shares are approximate.", "A shell's centre is the mean energy of the middle 80% of its filled states, over all its element's atoms, and its marks are the means around their 10% and 90% points. Its count includes its share of the bonds, so a formally empty shell has one too.", "Energies are from the valence-band top, and states are counted down to −12 eV, or −17 for Ge 4s, Ge 4p and S 3p. A shell may have gaps between its marks, so its centre is a mean and needn't be a level. Weight in a distant band can pull a mark far out, and the centre too.", "The shares of the highest filled and the lowest empty state are means over any states that are degenerate with them. Those within 0.3 eV can differ, since a flatter band nearby can outweigh that state.", "The rest of the states lies in shells that aren't named, such as most elements' outer s, or in no orbital, as between the atoms. Most metals' empty p shells aren't projected on, so their neighbours' counts and shares take in part of that weight.", "The empty d shell of Sr is projected on for the shares, and not for the counts.", "The d shell of Sr is wide enough to take in part of the neighbours' states, so its weight in the filled states can be too high.", "The remaining notes are on the crystal's structure and ground state.", "r²SCAN puts Cu's and Ag's filled d levels too high, so such a compound's gap is typically 0.6 to 1.1 eV too narrow, and can close."], "values": {"filled_shells": {"Ag 4d": {"electrons_per_atom": 9.8, "centre_eV": -3.46, "lower_mark_eV": -4.6, "upper_mark_eV": -1.6}, "Ge 4s": {"electrons_per_atom": 1.2, "centre_eV": -10.73, "lower_mark_eV": -14.6, "upper_mark_eV": -7.4}, "Ge 4p": {"electrons_per_atom": 2.2, "centre_eV": null, "lower_mark_eV": null, "upper_mark_eV": -3.2}, "S 3p": {"electrons_per_atom": 4.9, "centre_eV": -3.02, "lower_mark_eV": -5.5, "upper_mark_eV": -1.3}}, "shares_within_0.3_eV_of_the_valence_band_top_percent": {"S 3p": 71, "Ag 4d": 25, "Ge 4p": 1, "the rest": 3}, "shares_within_0.3_eV_of_the_conduction_band_bottom_percent": {"Ge 4s": 31, "S 3p": 31, "Sr 4d": 25, "Ag 4d": 2, "the rest": 10}, "shares_of_the_highest_filled_state_percent": {"S 3p": 74, "Ag 4d": 24, "the rest": 2}, "shares_of_the_lowest_empty_state_percent": {"Ge 4s": 32, "Sr 4d": 28, "S 3p": 28, "Ag 4d": 2, "the rest": 9}}, "structure": {"cell": {"a": 6.679, "c": 7.802}, "sites": [["Li", "2a", 0, 0, 0], ["Ag", "2b", 0, 0, 0.5], ["Sr", "2c", 0, 0.5, 0.25], ["Ge", "2d", 0, 0.5, 0.75], ["S", "8g", 0.1846, 0.2987, 0.9112]], "relaxed_in": "r²SCAN", "starting_structure": "a calculated one from the Open Quantum Materials Database"}, "ground_state": {"method": "r²SCAN", "program": "our DFT code", "energy_above_hull_meV_per_atom": 1, "magnetic_order": "none"}, "notes_on_the_results": {"notes": ["Part of Ge 4p lies far down, among the s bands, which pull its lower mark down to −13.0 eV, and can pull its centre too, which comes out at −7.12 eV, so neither is given as a value."]}, "run_times": {"this_property": ["Our DFT code, r²SCAN single point with density of states, 2 runs (8 atoms, 6×6×6 k-mesh, 12×12×12 k-mesh for the density of states): 13 to 14 s each on 16 vCPUs (AMD EPYC).", "Of these, the runs added for the analysis of the shells (methods run: r²SCAN) used 3.5 vCPU-minutes.", "Of these, the runs added for the analysis of the band edges (methods run: r²SCAN) used 3.7 vCPU-minutes.", "A calculation may also rest on runs that weren't added for it."]}}